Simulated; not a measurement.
{"formula": "Hg2MnTi2S6", "space_group": "C2/m", "property": "relaxed structure and formation energy", "method": {"name": "r²SCAN+rVV10", "program": "dft"}, "notes": ["A learned potential took the relaxation's first steps, and DFT finished it. No distortion of lower symmetry was looked for, except any that an order of spins or orbitals brings, so the crystal may be unstable against one.", "The values with spin–orbit coupling rest on a further run, with no atom moved and the spins started along c. All the others leave it out.", "The hull is built from a list of measured and predicted phases of these elements, in the same method. Most of those were relaxed by a learned potential and then loosely by DFT, which in a few left the potential's cell as it was.", "In our tests the cohesive energies of 22 transition metals missed by 0.4 eV per atom on average, and a compound carries its elements' errors in proportion.", "The states at the Fermi level are averaged over about 0.1 eV.", "A label such as S1 counts that element's sites, in the structure's order.", "Our list of phases has no other structure of this formula, so none was compared.", "Without a U, r²SCAN+rVV10 can turn an insulating sulfide or selenide with moments into a metal, as r²SCAN did GaV₄S₈ in our tests, though most such metals had no gap in HSE06 either.", "r²SCAN+rVV10 can give a metal moments that are too large, or that the real one lacks, and can choose the wrong order."], "caution": "Some of these results are doubtful; see the notes after them.", "structure": {"cell": {"a": 5.76, "b": 10.138, "c": 9.136, "beta": 110.29}, "sites": [["Hg", "4g", 0, 0.2458, 0], ["Mn", "2c", 0, 0, 0.5], ["Ti", "4h", 0, 0.3349, 0.5], ["S", "4i", 0.2337, 0, 0.3336], ["S", "8j", 0.2502, 0.1619, 0.6631]], "relaxed_in": "r²SCAN+rVV10", "before_relaxation": {"source": "a calculated one from the Alexandria database", "space_group": "C2/m", "cell": {"a": 5.784, "b": 10.016, "c": 9.457, "beta": 102.27}, "sites": [["Hg", "4g", 0, 0.1705, 0], ["Mn", "2c", 0, 0, 0.5], ["Ti", "4h", 0, 0.3333, 0.5], ["S", "4i", 0.2697, 0, 0.346], ["S", "8j", 0.2153, 0.1618, 0.6542]]}}, "values": {"formation_energy_eV_per_atom": -0.994, "energy_above_hull_meV_per_atom": 84, "cohesive_energy_eV_per_atom": 4.02, "band_gap_eV": 0.0, "states_at_fermi_level_per_eV_per_atom": 0.23, "unenhanced_sommerfeld_coefficient_mJ_per_K2_per_mol_of_atoms": 0.53, "density_g_per_cm3": 4.94, "volume_Å3_per_atom": 22.75, "magnetic_order": "ferromagnetic", "kind_of_order_is_decided_in_this_method": false, "net_moment_μB_per_formula_unit": 2.73, "formation_energy_with_spin_orbit_eV_per_atom": -0.986, "band_gap_with_spin_orbit_eV": 0.0, "states_at_fermi_level_with_spin_orbit_per_eV_per_atom": 0.23, "dimensions_of_bonding": 3, "is_polar": false, "nearest_neighbours_Å": {"Mn–S": 2.35, "Ti–S": 2.4, "Hg–Hg": 2.88}, "neighbours": {"Hg": "2 Hg at 2.88 Å and 2 S at 3.06 Å [2 more S at 3.80 Å]", "Mn": "6 S at 2.35 Å [MnS₆ octahedron]", "Ti": "6 S (2 at 2.40, 2 at 2.42 and 2 at 2.43 Å) [TiS₆ octahedron]", "S1": "1 Mn at 2.35 Å and 2 Ti at 2.42 Å", "S2": "1 Mn at 2.35 Å, 2 Ti at 2.40 and 2.43 Å and 1 Hg at 3.06 Å"}, "shortest_distances_of_other_pairs_Å": {"Mn–Ti": 3.33, "Ti–Ti": 3.35}, "lowest_mixture_of_other_formulas": [{"formula": "TiS2", "space_group": "P-3m1", "share_of_atoms": 0.327, "formation_energy_eV_per_atom": -1.515, "structure_is_from": "the Materials Project"}, {"formula": "Hg5Ti4S8", "space_group": "P-1", "share_of_atoms": 0.309, "formation_energy_eV_per_atom": -1.091, "structure_is_from": "our own calculations"}, {"formula": "HgS", "space_group": "P3_221", "share_of_atoms": 0.182, "formation_energy_eV_per_atom": -0.242, "structure_is_from": "the Materials Project"}, {"formula": "MnS", "space_group": "F-43m", "share_of_atoms": 0.182, "formation_energy_eV_per_atom": -1.103, "structure_is_from": "the Materials Project"}], "energy_above_that_mixture_meV_per_atom": 84}, "notes_on_the_results": {"notes": ["The crystal's relaxation moved far from the starting structure.", "Through its 6 S, Mn shares edges with 6 Ti. Through its 6 S, Ti shares edges with 3 Mn and 3 Ti. That count leaves out Hg.", "The crystal's strongest bonds, judged by their lengths, formed layers before its relaxation, and now form a three-dimensional network. A bond that joins them, Hg–S, has shortened from 3.73 to 3.06 Å.", "The formation energy is relative to solid Hg, antiferromagnetic δ-Mn (lower in r²SCAN+rVV10 than its usual form), ω-Ti (lower in r²SCAN+rVV10 than its usual form) and orthorhombic S₈.", "The MnS in the mixture lies 13 meV per atom below its usual form, which is in space group Fm-3m (COD 9008675).", "The magnetic order is undecided, since the lowest states are too close to rank with confidence."], "on_the_method": {"known_error": "On compounds with a large volume per atom in our tests, it missed measured formation enthalpies by 0.06 eV per atom and volumes by 1.7% on average. Its competing phases and elements may have used any of our builds. Put on one zero, their energies agreed within 0.13 meV per atom in nine of ten, but about one magnetic run in fifty ended in another state."}}, "run_times": {"relaxation_and_ground_state": ["The learned potential PET-OMat, first guess at the structure, which DFT may not use (11 atoms): 7 s on 4 vCPUs (AMD EPYC).", "r²SCAN+rVV10 single point (11 atoms, 45 k-points, spin-polarised): 11 s on 4 vCPUs (AMD EPYC).", "r²SCAN+rVV10 single point, 14 runs (light settings): from 12 s (11 atoms, 192 k-points) to 47 s (22 atoms, 96 k-points, spin-polarised) on 16 vCPUs, summing to 5.4 min.", "r²SCAN+rVV10 relaxation, 7 runs (spin-polarised): from 24 s (11 atoms, 180 k-points, 6 steps) to 2.9 min (22 atoms, 240 k-points, 5 steps) on 16 vCPUs, summing to 8.6 min.", "r²SCAN+rVV10 single point with band energies (11 atoms, 480 k-points, bands at 295 k-points, spin-polarised): 38 s on 16 vCPUs (AMD EPYC).", "r²SCAN+rVV10 single point with density of states (11 atoms, 81 k-points, 648-point k-mesh for the density of states, spin-polarised): 14 s on 16 vCPUs (AMD EPYC).", "r²SCAN+rVV10+SOC single point with density of states (11 atoms, 81 k-points, 648-point k-mesh for the density of states): 77 s on 16 vCPUs (Intel Xeon).", "Together these used 4.3 vCPU-hours."]}}